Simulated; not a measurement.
{"formula": "La5Sn2Bi", "space_group": "I4/mcm", "property": "Bader charges", "method": {"name": "r²SCAN, with Bader's analysis of the density", "program": "our DFT code", "known_error": "In our tests on over 100 crystals, our DFT code's and VASP's mean charges of an element differed by 0.01 e in the median, and by about 0.3 e at most, in perchlorates, where our DFT code's match a calculation with all the electrons."}, "notes": ["Sites are numbered by element in the order of the structure's list, and are given only where an element's atoms differ by 0.05 e or more.", "A Bader charge is not an oxidation state: in a salt it's usually smaller, and in an alloy it also counts how the atoms share the space.", "Our own script averages the atoms' charges, and gives any maximum of the density on a bond between two like atoms of a non-metal or metalloid to those atoms.", "Electrons between the atoms, as in an electride, count as an atom's unless the density has a maximum there.", "The values leave out spin–orbit coupling.", "The remaining notes are on the crystal's structure and ground state.", "r²SCAN can give a metal moments that are too large, or that the real one lacks, and can choose the wrong order."], "values": {"mean_charges_e": {"La": 1.06, "Sn": -1.76, "Bi": -1.81}, "charges_of_unlike_sites_e": {"La1": 1.15, "La2": 1.04}, "mean_basin_volumes_Å3": {"La": 29.3, "Sn": 39.7, "Bi": 47.8}}, "structure": {"cell": {"a": 8.633, "c": 14.689}, "sites": [["La", "4c", 0, 0, 0], ["La", "16l", 0.1592, 0.6592, 0.1472], ["Sn", "8h", 0.3597, 0.8597, 0], ["Bi", "4a", 0, 0, 0.25]], "relaxed_in": "r²SCAN", "starting_structure": "a calculated one from the Alexandria database"}, "ground_state": {"method": "r²SCAN", "program": "our DFT code", "energy_above_hull_meV_per_atom": 24, "magnetic_order": "ferromagnetic"}, "run_times": {"this_property": ["Our DFT code, r²SCAN single point with Bader charges (16 atoms, 200 k-points, spin-polarised): 81 s on 16 vCPUs (AMD EPYC)."]}}